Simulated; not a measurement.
{"formula": "AgBiCuF6", "space_group": "C2/c", "property": "a calculation that gave no result", "of": {"calculation": "magnetocrystalline anisotropy", "settings": {"functional": "r2SCAN", "self-consistent": false}}, "method": {"name": "magnetocrystalline anisotropy, for the crystal as relaxed in r²SCAN+U (U = 3 eV on Cu)", "program": "dft"}, "notes": ["The remaining notes are on the crystal's structure and ground state.", "In our tests on five chlorides and bromides, the gap in r²SCAN with a U was up to 1.5 eV too narrow. We have tested no fluoride, whose gap may be several eV too narrow.", "r²SCAN+U can choose the wrong magnetic order, or give one to a crystal that really has none.", "Where Cu is beyond divalent, the gap and the moments can be false: r²SCAN with a U gave both to LaCuO₃, whose films are paramagnetic metals (Wang et al., arXiv:2504.07369, 2025).", "With a U, an order of the d orbitals can distort a crystal far more than it really does."], "caution": "The crystal's structure or ground state is in some doubt; see the notes after the results.", "structure": {"cell": {"a": 5.918, "b": 10.132, "c": 9.181, "beta": 91.2}, "sites": [["Ag", "4a", 0, 0, 0], ["Bi", "4e", 0, 0.3329, 0.25], ["Cu", "4e", 0, 0.6674, 0.25], ["F", "8f", 0.1391, 0.4686, 0.8663], ["F", "8f", 0.1592, 0.1957, 0.858], ["F", "8f", 0.1655, 0.1788, 0.3767]], "relaxed_in": "r²SCAN+U (U = 3 eV on Cu)", "starting_structure": "a calculated one from the Alexandria database"}, "ground_state": {"method": "r²SCAN+U", "program": "dft", "energy_above_hull_meV_per_atom": 95, "magnetic_order": "antiferromagnetic", "kind_of_order_is_decided_in_this_method": false}, "notes_on_the_results": {"notes": ["The anisotropy is not settled, since second variation couldn't be solved, and self-consistent runs alone aren't made for an order of so low a symmetry. The finest k-mesh has 45 points, with a smearing of 0.05 eV.", "The remaining notes are on the crystal's structure and ground state.", "The crystal's relaxation began in space group P-31c with 18 atoms in the primitive cell, and didn't keep that symmetry.", "The magnetic order is undecided, since the lowest states are too close to rank with confidence.", "The gap depends on the order: in r²SCAN+U and on the same k-points, another state, with a net moment of 1.0 μB per formula unit, has a gap that is 0.05 eV narrower."]}, "run_times": {"this_calculation": ["r²SCAN single point with force-theorem magnetic anisotropy, stopped by an error (18 atoms, 45 k-points, spin-polarised): 52 s on 16 vCPUs (AMD EPYC).", "r²SCAN single point (18 atoms, 45 k-points, spin-polarised): 54 s on 4 vCPUs (AMD EPYC).", "pymatgen, Ewald sums of magnetic dipoles: 1 s on 4 vCPUs (AMD EPYC).", "Together these used 18 vCPU-minutes."]}}